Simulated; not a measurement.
{"formula": "AgAl5Se8", "space_group": "C2", "property": "relaxed structure and formation energy", "method": {"name": "r²SCAN", "program": "dft", "known_error": "On compounds other than oxides and halides in our tests, it missed measured formation enthalpies by 0.06 eV per atom and volumes by 1.6% on average. Its competing phases and elements may have used any of our builds. Put on one zero, their energies agreed within 0.13 meV per atom in nine of ten, but about one magnetic run in fifty ended in another state."}, "notes": ["A learned potential took the relaxation's first steps, and DFT finished it. No distortion of lower symmetry was looked for, except any that an order of spins or orbitals brings, so the crystal may be unstable against one.", "The hull is built from a list of measured and predicted phases of these elements, in the same method. Most of those were relaxed by a learned potential and then loosely by DFT, which in a few left the potential's cell as it was.", "In our tests the cohesive energies of 22 transition metals missed by 0.4 eV per atom on average, and a compound carries its elements' errors in proportion.", "A label such as Al1 counts that element's sites, in the structure's order.", "The formation energy is relative to fcc Ag, fcc Al and trigonal Se.", "r²SCAN puts Cu's and Ag's filled d levels too high, so such a compound's gap is typically 0.6 to 1.1 eV too narrow, and can close."], "caution": "Some of these results are doubtful; see the notes after them.", "values": {"formation_energy_eV_per_atom": -0.921, "energy_above_hull_meV_per_atom": 9, "cohesive_energy_eV_per_atom": 3.85, "band_gap_eV": 1.75, "gap_is_direct": true, "least_direct_gap_eV": 1.75, "density_g_per_cm3": 4.17, "volume_Å3_per_atom": 24.85, "magnetic_order": "none", "dimensions_of_bonding": 3, "is_polar": true, "nearest_neighbours_Å": {"Al–Se": 2.34, "Ag–Se": 2.6}, "neighbours": {"Ag": "4 Se (2 at 2.60 and 2 at 2.61 Å) [AgSe₄ tetrahedron, angles 104 to 113°]", "Al1 and Al3": "4 Se at 2.35 to 2.51 Å [AlSe₄ tetrahedron, angles 105 to 114°]", "Al2 and Al4": "4 Se at 2.34 to 2.47 Å [AlSe₄ tetrahedron, angles 103 to 116°]", "Se1 and Se4": "3 Al at 2.44 to 2.51 Å", "Se2 and Se3": "2 Al at 2.34 to 2.36 Å (105 to 107° apart) and 1 Ag at 2.60 to 2.61 Å"}, "shortest_distances_of_other_pairs_Å": {"Al–Al": 3.74, "Ag–Al": 3.81}, "lowest_mixture_of_other_formulas": [{"formula": "Al2Se3", "space_group": "Cc", "share_of_atoms": 0.714, "formation_energy_eV_per_atom": -1.006, "structure_is_from": "the Materials Project"}, {"formula": "AgAlSe2", "space_group": "I-42d", "share_of_atoms": 0.286, "formation_energy_eV_per_atom": -0.741, "structure_is_from": "the Materials Project"}], "energy_above_that_mixture_meV_per_atom": 9}, "structure": {"cell": {"a": 7.947, "b": 10.951, "c": 7.997, "beta": 90.53}, "sites": [["Ag", "2a", 0, 0, 0], ["Al", "2a", 0, 0.4781, 0], ["Al", "2b", 0, 0.01, 0.5], ["Al", "2b", 0, 0.492, 0.5], ["Al", "4c", 0.2365, 0.2435, 0.2487], ["Se", "4c", 0.0048, 0.6182, 0.7517], ["Se", "4c", 0.018, 0.1365, 0.7348], ["Se", "4c", 0.241, 0.3534, 0.9953], ["Se", "4c", 0.2431, 0.8702, 0.4977]], "relaxed_in": "r²SCAN", "before_relaxation": {"source": "a guess, made by putting other elements into another crystal's structure, and relaxing or resizing it with learned potentials", "space_group": "C2", "cell": {"a": 7.93, "b": 11.022, "c": 7.971, "beta": 90.48}, "sites": [["Ag", "2a", 0, 0, 0], ["Al", "2a", 0, 0.4806, 0], ["Al", "2b", 0, 0.0109, 0.5], ["Al", "2b", 0, 0.4953, 0.5], ["Al", "4c", 0.2365, 0.2456, 0.2474], ["Se", "4c", 0.003, 0.6212, 0.7521], ["Se", "4c", 0.0172, 0.1374, 0.7348], ["Se", "4c", 0.2406, 0.3555, 0.9935], ["Se", "4c", 0.2441, 0.8724, 0.4985]]}}, "notes_on_the_results": {"notes": ["Through its 4 Se, Ag shares corners with 8 Al. Through their 4 Se, Al1, Al2 and Al4 each share corners with 2 Ag and 6 Al (Al–Se–Al 105 to 113°). Through its 4 Se, Al3 shares corners with 8 Al (Al–Se–Al 105 to 109°).", "Another structure of this formula, one built by analogy with a form of AgIn₅Se₈, in space group P-42m, lies 1 meV per atom above the crystal, which counts as a tie, and has nearly the same volume.", "The relaxed crystal is itself among the listed phases, one built by analogy with a form of AgIn₅Se₈.", "No moments survive from a start with parallel spins.", "The band gap is direct, at Γ."]}, "run_times": {"relaxation_and_ground_state": ["The learned potential PET-MAD, first guess at the structure, which DFT may not use (14 atoms): 15 s on 4 vCPUs (AMD EPYC).", "r²SCAN single point (14 atoms, 30 k-points, spin-polarised): 29 s on 4 vCPUs (AMD EPYC).", "r²SCAN single point (14 atoms, 128 k-points): 13 s on 16 vCPUs (AMD EPYC).", "r²SCAN relaxation (14 atoms, 30 k-points, 5 steps): 11 s on 16 vCPUs (AMD EPYC).", "r²SCAN single point with band energies (14 atoms, 30 k-points, bands at 68 k-points): 13 s on 16 vCPUs (AMD EPYC).", "r²SCAN single point with band energies (14 atoms, 30 k-points, bands at 5 k-points): 19 s on 4 vCPUs (AMD EPYC).", "Together these used 14 vCPU-minutes."]}}